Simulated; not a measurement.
{"formula": "Cr3Si", "space_group": "Pm-3n", "property": "relaxed structure and ground state", "method": {"name": "vdW-DF3-opt2", "program": "VASP 6.6.1", "in_general": "The crystal is relaxed with density functional theory in VASP, a plane-wave PAW code, using vdW-DF3-opt2, a nonlocal van der Waals functional, with spin. DFT starts from a learned potential's guess (PET-MAD or PET-OMat) where that lies near the starting structure, and from the starting structure too where the guess goes far. A few collinear magnetic orders are tried wherever a moment survives, and the relaxation keeps the starting symmetry unless such an order lowers it. All this is at 0 K, for perfectly ordered crystals, without zero-point energy, spin–orbit coupling or a Hubbard U. VASP gives the energies, forces and stresses, and our own optimiser moves the atoms and the cell, with the stress corrected for the finite cutoff."}, "values": {"volume_Å3_per_atom": 11.29, "density_g_per_cm3": 6.77, "formation_energy_eV_per_atom": -0.339, "band_gap_eV": 0.0, "magnetic_order": "none"}, "structure": {"cell": {"a": 4.487}, "sites": [["Cr", "6c", 0.25, 0, 0.5], ["Si", "2a", 0, 0, 0]], "relaxed_in": "vdW-DF3-opt2", "starting_structure": "a measured one from the Crystallography Open Database", "before_relaxation": {"space_group": "Pm-3n", "cell": {"a": 4.555}, "sites": [["Cr", "6c", 0.25, 0, 0.5], ["Si", "2a", 0, 0, 0]]}}, "measured": ["Measured at an unlisted temperature: a = 4.555 Å (Arkiv foer Kemi, Mineralogi och Geologi, A 11, 1, 1933; COD 1010032). Cells that old were often given in kX units, and so may be 0.2% too short. The relaxed volume is 4.4% smaller."], "notes_on_the_results": {"notes": ["Relaxed Cr₃Si: space group Pm-3n, 8 atoms in the primitive cell, 11.29 Å³ per atom, 6.77 g/cm³", "Neighbours: Cr has 10 Cr (2 at 2.24 and 8 at 2.75 Å) and 4 Si at 2.51 Å. Si has 12 Cr at 2.51 Å [icosahedron]. The shortest Si–Si distance is 3.89 Å.", "Formation energy: −0.339 eV per atom, from antiferromagnetic bcc Cr (space group Im-3m) and Si (space group Fd-3m).", "Magnetism: no moments. No lower state came from starting with parallel or opposed spins.", "Band gap (vdW-DF3-opt2): none, so it is a metal. The density of states at the Fermi level, averaged over about 0.1 eV, is 0.68 per eV per atom."]}, "run_times": {"this_calculation": ["VASP, vdW-DF3-opt2 single point, 10 runs (8 atoms): from 25 s (256 k-points, light settings) to 2.1 min (256 k-points, spin-polarised, light settings) on 16 vCPUs, summing to 11 min.", "VASP, vdW-DF3-opt2 single point, 7 runs (16 atoms, 128 k-points, spin-polarised, light settings): 2.4 to 6.0 min each on 32 vCPUs, summing to 23 min.", "The learned potential PET-OMat, finite-difference Hessian to precondition DFT's relaxation (8 atoms): 7 s on 4 vCPUs (AMD EPYC).", "VASP, vdW-DF3-opt2 relaxation (8 atoms, 256 k-points, 3 steps): 2.0 min on 16 vCPUs (AMD EPYC).", "VASP, vdW-DF3-opt2 single point with band energies (8 atoms, 500 k-points, bands at 68 k-points): 78 s on 16 vCPUs (AMD EPYC).", "Together these used 16 vCPU-hours."]}}